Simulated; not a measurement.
{"formula": "MgSnTeO6", "space_group": "P-31c", "property": "band gap", "method": {"name": "HSE06, without phonons or spin–orbit coupling, but for the values that name the coupling", "program": "dft", "known_error": "In our tests on 31 oxides and halides of Zn, Cd, Ga, In, Ge, Sn or Sb, HSE06's gap was nearly always narrower than the measured one, by 0.55 eV on average."}, "notes": ["The change that spin–orbit coupling makes to the gap is from HSE06 made self-consistent with it."], "values": {"band_gap_eV": 3.12, "gap_type": "indirect, but nearly direct", "valence_top_at": "M", "conduction_bottom_at": "Γ", "least_direct_gap_eV": 3.14, "least_direct_gap_at": "Γ", "band_gap_with_spin_orbit_eV": 3.12, "least_direct_gap_with_spin_orbit_eV": 3.15}, "structure": {"cell": {"a": 5.089, "c": 8.858}, "sites": [["Mg", "2c", "1/3", "2/3", 0.25], ["Sn", "2b", 0, 0, 0], ["Te", "2d", "2/3", "1/3", 0.25], ["O", "12i", 0.0181, 0.3511, 0.63]], "relaxed_in": "r²SCAN", "starting_structure": "a calculated one from the Alexandria database"}, "ground_state": {"method": "r²SCAN", "program": "dft", "energy_above_hull_meV_per_atom": 57, "band_gap_eV": 2.05, "band_gap_with_spin_orbit_eV": 2.05, "magnetic_order": "none"}, "notes_on_the_results": {"notes": ["The remaining notes are on the crystal's structure and ground state.", "The crystal lies 57 meV per atom above another structure of this formula, one built by analogy with a form of MnSnTeO₆, in space group P321."]}, "run_times": {"this_property": ["HSE06 single point with band energies (18 atoms, 48 k-points, bands at 2 k-points): 17 s on 16 vCPUs (AMD EPYC).", "HSE06 single point (18 atoms, 32 k-points): 12 s on 16 vCPUs (AMD EPYC).", "HSE06+SOC single point (18 atoms, 32 k-points): 77 s on 16 vCPUs (AMD EPYC).", "Together these used 28 vCPU-minutes."]}}